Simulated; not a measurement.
{"formula": "Ca2YPt4Ge3", "space_group": "P-4m2", "property": "orbital make-up of the electronic states", "method": {"name": "r²SCAN, with Löwdin's projections of the states", "program": "our DFT code", "known_error": "In our tests on 61 crystals, our DFT code and VASP agreed within 0.05 eV on a centre and 1 point on a share nine times in ten, but another choice of orbitals often changes a share by 10 to 60% of itself, and typically moves a centre by 0.1 eV, or by 0.3 for an early metal's d and 0.7 for a metal's p."}, "notes": ["Our DFT code projects the states on free atoms' orbitals, made orthogonal by Löwdin's method, and our own script averages over energy, so counts and shares are approximate.", "A shell's centre is the mean energy of the middle 80% of its filled states, over all its element's atoms, and its marks are the means around their 10% and 90% points. Its count includes its share of the bonds, so a formally empty shell has one too.", "Energies are from the Fermi level, and states are counted down to −12 eV, or −17 for Y 4d, Ge 4s and Ge 4p. A shell may have gaps between its marks, so its centre is a mean and needn't be a level. Weight in a distant band can pull a mark far out, and the centre too.", "Densities of states are of both spins, and are converged to about 5%, except beside narrow peaks and in dips. Those at the Fermi level are averaged over about 0.1 eV, so beside a steep edge they take in its tail.", "The rest of the states lies in shells that aren't named, such as most elements' outer s, or in no orbital, as between the atoms. Most metals' empty p shells aren't projected on, so their neighbours' counts and shares take in part of that weight.", "The empty d shell of Ca is projected on for the shares, and not for the counts.", "The d shells of Ca and Y are wide enough to take in part of the neighbours' states, so their weight in the filled states and at the Fermi level can be too high.", "These states are calculated without spin–orbit coupling, which would split Pt 5d."], "values": {"filled_shells": {"Y 4d": {"electrons_per_atom": 2.2, "centre_eV": -2.98, "lower_mark_eV": -6.7, "upper_mark_eV": -0.4}, "Pt 5d": {"electrons_per_atom": 9.1, "centre_eV": -3.74, "lower_mark_eV": -5.5, "upper_mark_eV": -2.1}, "Ge 4s": {"electrons_per_atom": 1.5, "centre_eV": -9.27, "lower_mark_eV": -10.8, "upper_mark_eV": -3.1}, "Ge 4p": {"electrons_per_atom": 3.1, "centre_eV": -3.66, "lower_mark_eV": -6.2, "upper_mark_eV": -0.6}}, "states_at_the_fermi_level_per_eV_per_atom": 0.45, "mean_states_per_eV_per_atom_in_ranges_from_the_fermi_level": {"−1.5 to 0 eV": 0.42, "−0.3 to 0 eV": 0.49, "0 to 0.3 eV": 0.53, "0 to 1.5 eV": 0.44}, "shares_at_the_fermi_level_percent": {"Pt 5d": 28, "Ge 4p": 28, "Ca 3d": 13, "Y 4d": 11, "Ge 4s": 3, "the rest": 16}, "states_at_the_fermi_level_per_eV_per_atom_of_its_element": {"Ca 3d": 0.3, "Y 4d": 0.5, "Pt 5d": 0.32, "Ge 4s": 0.046, "Ge 4p": 0.42}}, "structure": {"cell": {"a": 4.272, "c": 11.043}, "sites": [["Ca", "2g", 0, 0.5, 0.2729], ["Y", "1a", 0, 0, 0], ["Pt", "1c", 0.5, 0.5, 0.5], ["Pt", "1d", 0, 0, 0.5], ["Pt", "2g", 0, 0.5, 0.8405], ["Ge", "1b", 0.5, 0.5, 0], ["Ge", "2g", 0, 0.5, 0.622]], "relaxed_in": "r²SCAN", "starting_structure": "a calculated one from the Alexandria database"}, "ground_state": {"method": "r²SCAN", "program": "our DFT code", "energy_above_hull_meV_per_atom": 109, "magnetic_order": "none"}, "notes_on_the_results": {"notes": ["Within 1.5 eV of the Fermi level the density of states, per eV and atom and averaged over about 0.1 eV, is highest (0.64) at −0.35 eV. Within 1.5 eV of the Fermi level it is lowest (0.31) at −1.10 eV."]}, "run_times": {"this_property": ["Our DFT code, r²SCAN single point with density of states, 2 runs (10 atoms, 256 k-points, 1,350-point k-mesh for the density of states): 59 to 91 s each on 16 vCPUs (Intel Xeon).", "Of these, the runs added for the analysis of the shells (methods run: r²SCAN) used 16 vCPU-minutes.", "Of these, the runs added for the analysis of the Fermi level (methods run: r²SCAN) used 24 vCPU-minutes.", "A calculation may also rest on runs that weren't added for it."]}}